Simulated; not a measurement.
{"formula": "La2NiPt3As4", "space_group": "P-4m2", "property": "orbital make-up of the electronic states", "method": {"name": "r²SCAN, with Löwdin's projections of the states", "program": "our DFT code", "known_error": "In our tests on 61 crystals, our DFT code and VASP agreed within 0.05 eV on a centre and 1 point on a share nine times in ten, but another choice of orbitals often changes a share by 10 to 60% of itself, and typically moves a centre by 0.1 eV, or by 0.3 for an early metal's d and 0.7 for a metal's p."}, "notes": ["Our DFT code projects the states on free atoms' orbitals, made orthogonal by Löwdin's method, and our own script averages over energy, so counts and shares are approximate.", "A shell's centre is the mean energy of the middle 80% of its filled states, over all its element's atoms, and its marks are the means around their 10% and 90% points. Its count includes its share of the bonds, so a formally empty shell has one too.", "Energies are from the Fermi level, and states are counted down to −12 eV, or −17 for La 5d, As 4s and As 4p. A shell may have gaps between its marks, so its centre is a mean and needn't be a level. Weight in a distant band can pull a mark far out, and the centre too.", "Densities of states are of both spins, and are converged to about 5%, except beside narrow peaks and in dips. Those at the Fermi level are averaged over about 0.1 eV, so beside a steep edge they take in its tail.", "The rest of the states lies in shells that aren't named, such as most elements' outer s, or in no orbital, as between the atoms. Most metals' empty p shells aren't projected on, so their neighbours' counts and shares take in part of that weight.", "The d shell of La is wide enough to take in part of the neighbours' states, so its weight in the filled states and at the Fermi level can be too high.", "The f shell of La is empty in the free atom, so its count is mixed in from other states, and its weight in the filled states and at the Fermi level depends much on the projection.", "These states are calculated without spin–orbit coupling, which would split Pt 5d."], "values": {"filled_shells": {"La 5d": {"electrons_per_atom": 2.2, "centre_eV": -3.06, "lower_mark_eV": null, "upper_mark_eV": -0.5}, "La 4f": {"electrons_per_atom": 0.2, "centre_eV": -2.0, "lower_mark_eV": -5.3, "upper_mark_eV": -0.3}, "Ni 3d": {"electrons_per_atom": 8.9, "centre_eV": -1.52, "lower_mark_eV": -2.9, "upper_mark_eV": -0.6}, "Pt 5d": {"electrons_per_atom": 8.8, "centre_eV": -4.1, "lower_mark_eV": -6.1, "upper_mark_eV": -1.8}, "As 4s": {"electrons_per_atom": 1.6, "centre_eV": -11.8, "lower_mark_eV": -13.2, "upper_mark_eV": -4.8}, "As 4p": {"electrons_per_atom": 3.5, "centre_eV": -4.41, "lower_mark_eV": -6.9, "upper_mark_eV": -1.1}}, "states_at_the_fermi_level_per_eV_per_atom": 0.29, "mean_states_per_eV_per_atom_in_ranges_from_the_fermi_level": {"−1.5 to 0 eV": 0.67, "−0.3 to 0 eV": 0.37, "0 to 0.3 eV": 0.31, "0 to 1.5 eV": 0.35}, "shares_at_the_fermi_level_percent": {"As 4p": 29, "Ni 3d": 21, "Pt 5d": 19, "La 5d": 17, "La 4f": 5, "As 4s": 3, "the rest": 6}, "states_at_the_fermi_level_per_eV_per_atom_of_its_element": {"La 5d": 0.25, "La 4f": 0.066, "Ni 3d": 0.61, "Pt 5d": 0.18, "As 4s": 0.022, "As 4p": 0.21}}, "structure": {"cell": {"a": 4.436, "c": 9.785}, "sites": [["La", "2g", 0, 0.5, 0.2449], ["Ni", "1a", 0, 0, 0], ["Pt", "1b", 0.5, 0.5, 0], ["Pt", "2g", 0, 0.5, 0.6202], ["As", "1c", 0.5, 0.5, 0.5], ["As", "1d", 0, 0, 0.5], ["As", "2g", 0, 0.5, 0.876]], "relaxed_in": "r²SCAN", "starting_structure": "a calculated one from the Alexandria database"}, "ground_state": {"method": "r²SCAN", "program": "our DFT code", "energy_above_hull_meV_per_atom": 75, "magnetic_order": "none"}, "notes_on_the_results": {"notes": ["Part of La 5d lies far down, among the s bands, which pull its lower mark down to −9.2 eV, so that isn't given as a value.", "Within 1.5 eV of the Fermi level the density of states, per eV and atom and averaged over about 0.1 eV, is highest (1.43) at the lower end of that range. Within 1.5 eV of the Fermi level it is lowest (0.25) at +1.05 eV."]}, "run_times": {"this_property": ["Our DFT code, r²SCAN single point with density of states (10 atoms, 256 k-points, 1,575-point k-mesh for the density of states): 40 s on 16 vCPUs (AMD EPYC)."]}}